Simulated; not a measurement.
{"formula": "Nb6RhC4", "space_group": "Cmcm", "property": "electric field gradients and quadrupole couplings", "method": {"name": "r²SCAN", "program": "dft", "known_error": "In our tests on 74 crystals, 83 quadrupole couplings of various elements lay typically 10% from the measured ones, and within 25% four times in five, though small ones can be far off."}, "notes": ["The gradients are for atoms at rest. Vzz is the tensor's principal value of largest size. A coupling is the size of eQVzz/h, for the isotope's tabulated quadrupole moment Q (Stone, IAEA, INDC(NDS)-0833, 2021). A site's number counts its element's sites in the structure's order."], "caution": "Some of these results are doubtful; see the notes after them.", "structure": {"cell": {"a": 3.182, "b": 10.759, "c": 16.711}, "sites": [["Nb", "4a", 0, 0, 0], ["Nb", "4c", 0, 0.1451, 0.25], ["Nb", "8f", 0, 0.2794, 0.5779], ["Nb", "8f", 0, 0.4601, 0.1499], ["Rh", "4c", 0, 0.8328, 0.25], ["C", "8f", 0, 0.0908, 0.123], ["C", "8f", 0, 0.3619, 0.0399]], "relaxed_in": "r²SCAN", "starting_structure": "a calculated one from the Alexandria database"}, "values": {"sites": {"Nb1": {"Vzz_1e21_V_per_m2": -6.15, "asymmetry": 0.14, "Vzz_axis": "towards a neighbouring C", "isotope": "93Nb", "quadrupole_coupling_size_MHz": 47.6, "highest_NQR_line_MHz": 7.92}, "Nb2": {"Vzz_1e21_V_per_m2": -6.87, "asymmetry": 0.31, "Vzz_axis": "along c", "isotope": "93Nb", "quadrupole_coupling_size_MHz": 53.2, "highest_NQR_line_MHz": 8.79}, "Nb3": {"Vzz_1e21_V_per_m2": -2.01, "asymmetry": 0.59, "Vzz_axis": "at 72° to its shortest bond (to C)", "isotope": "93Nb", "quadrupole_coupling_size_MHz": 15.5, "highest_NQR_line_MHz": 2.52}, "Nb4": {"Vzz_1e21_V_per_m2": -1.55, "asymmetry": 0.09, "Vzz_axis": "along c", "isotope": "93Nb", "quadrupole_coupling_size_MHz": 12.0, "highest_NQR_line_MHz": 1.99}, "Rh": {"Vzz_1e21_V_per_m2": 9.95, "asymmetry": 0.78}, "C1": {"Vzz_1e21_V_per_m2": 0.08, "asymmetry": 0.18}, "C2": {"Vzz_1e21_V_per_m2": -0.95, "asymmetry": 0.11}}}, "ground_state": {"method": "r²SCAN", "program": "dft", "energy_above_hull_meV_per_atom": 31, "magnetic_order": "none"}, "notes_on_the_results": {"notes": ["By Löwdin's projections, Nb1's d orbitals hold 3.98 electrons, and dxy + dx²−y² − (dxz + dyz)/2 − dz² is −0.23, with z along the axis of Vzz; Nb2's d orbitals hold 4.13 electrons, and dxy + dx²−y² − (dxz + dyz)/2 − dz² is +0.12, with z along the axis of Vzz; Nb3's d orbitals hold 3.98 electrons, and dxy + dx²−y² − (dxz + dyz)/2 − dz² is −0.01, with z along the axis of Vzz. These counts move charge from anions to cations, so they compare only between sites with like neighbours, and to about 0.03 electron. A positive imbalance makes Vzz more positive, but uneven p orbitals, which aren't counted, often outweigh it.", "At Rh, C1 and C2, a coarser mesh of k-points may change the gradient by up to a quarter, or by 0.04 × 10²¹ V/m² where it is small."]}, "run_times": {"this_property": ["r²SCAN single point with electric field gradients, 2 runs (22 atoms): 21 s (375 k-points) and 26 s (640 k-points) on 16 vCPUs (Intel Xeon).", "r²SCAN single point (22 atoms, 375 k-points): 27 s on 16 vCPUs (Intel Xeon).", "Together these used 20 vCPU-minutes."]}}